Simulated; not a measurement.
{"formula": "Ba2Si5N8", "space_group": "Pmn2_1", "property": "point defect", "of": {"defect": "S on N's site", "site": ["N", "2a", 0, 0.8014, 0.8386]}, "method": {"name": "r²SCAN supercell at one k-point, searched from several starting structures in PBEsol, relaxed in VASP, given its energies by single points in our DFT code, corrected for its size, and set against HSE06's band edges", "program": "VASP 6.6.1 for the supercells' structures, with our DFT code for their energies, our DFT code for the band edges and the permittivity, and pydefect 0.10.1 for the correction", "known_error": "Twenty donors' levels were 0.15 eV from measured ones on average, but the seven deeper than 0.1 eV were 0.4 off and the worst 1.4; formation energies were 0.5 eV off for Schottky and Frenkel pairs, nearly all in halides, and a like calculation of neutral oxygen vacancies was 0.8 eV off. All those tests but the oxygen vacancies' had VASP's energies for the supercells, and not our DFT code's. The cells weren't relaxed again in our DFT code, which would usually change the energies only slightly."}, "notes": ["The remaining notes are on the crystal's structure and ground state.", "The gap in r²SCAN is typically 20 to 30% too narrow, by our tests."], "caution": "Some of these results are doubtful; see the notes after them.", "structure": {"cell": {"a": 5.784, "b": 6.968, "c": 9.387}, "sites": [["Ba", "2a", 0, 0.1201, 0], ["Ba", "2a", 0, 0.1442, 0.3676], ["Si", "2a", 0, 0.5804, 0.9072], ["Si", "2a", 0, 0.6001, 0.4712], ["Si", "2a", 0, 0.9475, 0.6903], ["Si", "4b", 0.2493, 0.6639, 0.1887], ["N", "2a", 0, 0.4235, 0.6031], ["N", "2a", 0, 0.5818, 0.0973], ["N", "2a", 0, 0.8014, 0.8386], ["N", "2a", 0, 0.8242, 0.5327], ["N", "4b", 0.2383, 0.0947, 0.6982], ["N", "4b", 0.2469, 0.554, 0.3611]], "relaxed_in": "r²SCAN", "starting_structure": "a calculated one from the Materials Project"}, "values": {"host_band_gap_eV": 4.13, "stable_charges": [1, 0], "further_charges_may_be_stable": true, "transition_levels": [{"charges": "+1/0", "above_valence_band_eV": null, "below_conduction_band_eV": null}], "formation_energy_with_fermi_level_at_valence_band_top_eV": {"+1": 1.6, "0": null}, "formation_energy_with_fermi_level_in_mid_gap_eV": 3.66, "growth_for_these_energies": {"favours_the_defect": "most", "chemical_potentials_from_elements_at_0_K_eV": {"S": -3.57, "N": -1.96}, "in_equilibrium_with": ["solid BaSi₇N₁₀ from the Materials Project", "solid BaS from the Materials Project", "solid BaSi₆N₈ from the Materials Project"]}, "unpaired_electrons": {"+1": 0, "0": 1}}, "ground_state": {"method": "r²SCAN", "program": "our DFT code", "energy_above_hull_meV_per_atom": 0, "magnetic_order": "none"}, "notes_on_the_results": {"notes": ["Charges from +1 to −1 were calculated, in a supercell of 120 atoms whose images lie 11.7 Å apart. There, at one mean-value k-point, away from Γ, VASP relaxed twelve defect structures with PBEsol, and then, with r²SCAN, the best at each charge that the defect held. A relaxation stops, often at its first step in the second functional, once it is predicted to gain under 4 meV more in the first or 8 meV in the second, and that gain is counted. One that runs out of steps may have up to 50 meV left. The size correction (after Kumagai and Oba) uses a static permittivity of 10.2 to 12.2 by axis. Of three sites it is on the one that is lowest at a charge of +1, by 0.46 and 1.56 eV in PBEsol. Its other charges were started only there, and on another site its levels may differ. Of the six sites that N has, only three were calculated.", "Aligned by the mean electrostatic potential, HSE06's valence-band top lies 0.63 eV below r²SCAN's, and its conduction-band bottom 0.23 eV above r²SCAN's, whose gap is 3.27 eV with the supercell's settings. Unless it is said below, a deep level stays put while those edges move, so its depth changes by that edge's shift.", "The formation energies and levels are from single points in our DFT code with r²SCAN, at the same k-point, on the structures that VASP relaxed: the perfect cell's and the defect's at a charge of +1, and also as the trapped electron distorts it. The elements' energies are our DFT code's too, as the chemical potentials are. The structures, the spins, the orbitals that decide which states count and the relaxation that follows a capture are VASP's. So are r²SCAN's own gap and band edges above.", "It isn't known whether the defect can turn negative.", "At a charge of +1, it has 2 Si at 2.06 to 2.15 Å and 1 Ba at 2.86 Å, where N had 2 Si at 1.67 to 1.73 Å and 1 Ba at 2.69 Å. At a charge of 0 the defect has the localised electron. 37% of its orbital is on one Ba, with 29% in all on three more Ba nearby. The first Ba's bond to S, of 2.86 Å, lengthens by 0.02 Å, and its 9 bonds to N, of 2.86 to 3.47 Å, lengthen by between 0.01 and 0.32 Å.", "The following capture's numbers are only for information, and aren't settled, since the energy of one of its two charges isn't. At a charge of 0 the defect can capture a hole from the valence-band top, which frees 3.93 eV. The atoms then move, by 2.7 amu^½ Å in mass-weighted distance, and give 1.00 eV to phonons, so the emission peaks at 2.93 eV. Of that relaxation, 0.24 eV is the correction for the cell's size, mostly for the ions' polarisation beyond it. The motion and its forces are only those within the cell. By the forces that set off that motion, the phonons' mean energy is 78 meV, and so the Huang–Rhys factor is 13. That makes the band 0.66 eV wide at half its height in the cold, and 0.69 eV at 300 K. The two states' parabolas cross 2.1 eV up, which is the classical barrier to capture without light. Any error in HSE06's gap passes into these energies.", "At a charge of −1 the extra electrons spread widely from each of the search's usual starting structures that settled in PBEsol, whose conduction band lies too low. So four distorted starting structures were relaxed again at a k-point where that band lies 0.20 eV higher. None gave a settled structure with those electrons localised in the gap. A DX centre isn't ruled out.", "At a charge of 0 the electron is loosely trapped. In our tests such ones came out up to 1.1 eV deeper than in HSE06, so that charge's energy and levels aren't settled.", "These numbers aren't settled, and are only for information. With the Fermi level at the valence-band top, the formation energy came out at 5.53 eV at a charge of 0. A localised carrier's energy is from an orbital of the distorted cell without it, and moves with its band edge from r²SCAN to HSE06. Counted from the valence-band top, the runs put the level (+1/0) at 3.93 eV.", "N₂ is taken as no richer than at 1000 K and 1 bar, and all else is at 0 K. The supercell's shape and volume were held, and the strain around this S reaches its images, so the formation energies may be too high or too low.", "Only the nearest neighbours are listed, so longer bonds may be left out. HSE06 often makes so wide a gap too narrow, by a few tenths of an eV or, in the widest, by over 2 eV, so levels may lie further from one edge or both than is given, and one just inside the true gap may be missed. The edges' error also passes into the formation energies of charged states, and of those with a shallow or localised carrier."]}, "run_times": {"this_property": ["Our DFT code, r²SCAN single point (30 atoms, 24 k-points): 14 s on 4 vCPUs (AMD EPYC).", "Our DFT code, HSE06 single point with band energies (30 atoms, 18 k-points, bands at 2 k-points): 1.9 min on 16 vCPUs (AMD EPYC).", "Our DFT code, r²SCAN single point with band energies (30 atoms, 75 k-points, bands at 4 k-points): 9 s on 16 vCPUs (AMD EPYC).", "Our DFT code, r²SCAN DFPT Γ-point phonons, permittivity and Born charges with their ground state (30 atoms, 24 k-points, further k-points of its own for the field's response): 82 s on 16 vCPUs (AMD EPYC).", "pydefect, finite-size charge corrections, 15 runs: 2 to 5 s each on 4 vCPUs, summing to 44 s.", "Our DFT code, r²SCAN single point, 3 runs (120 atoms, 1 k-point): from 27 s to 34 s (charged cell) on 4 vCPUs (Intel Xeon), summing to 95 s.", "Our DFT code, r²SCAN single point with band energies (30 atoms, 75 k-points, bands at 14 k-points): 46 s on 4 vCPUs (Intel Xeon).", "Its runs, timed or not, include those on the perfect crystal, and any on an element, but not those behind its hull of competing phases."]}}